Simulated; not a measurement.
{"formula": "Cs2Pu3Se6", "space_group": "C2/m", "property": "orbital make-up of the electronic states", "method": {"name": "r²SCAN+rVV10, with Löwdin's projections of the states", "program": "our DFT code", "known_error": "In our tests on 61 crystals, our DFT code and VASP agreed within 0.05 eV on a centre and 1 point on a share nine times in ten, but another choice of orbitals often changes a share by 10 to 60% of itself, and typically moves a centre by 0.1 eV, or by 0.3 for an early metal's d and 0.7 for a metal's p."}, "notes": ["Our DFT code projects the states on free atoms' orbitals, made orthogonal by Löwdin's method, and our own script averages over energy, so counts and shares are approximate.", "A shell's centre is the mean energy of the middle 80% of its filled states, over all its element's atoms, and its marks are the means around their 10% and 90% points. Its count includes its share of the bonds, so a formally empty shell has one too.", "Energies are from the Fermi level, and states are counted down to −12 eV, or −17 for Cs 5p, Pu 6d and Se 4p. A shell may have gaps between its marks, so its centre is a mean and needn't be a level. Weight in a distant band can pull a mark far out, and the centre too.", "In reality the 5f states of Pu are much changed by spin–orbit coupling and by correlation, which are left out, so their figures are only a rough guide.", "Densities of states are of both spins, and are converged to about 5%, except beside narrow peaks and in dips. Those at the Fermi level are averaged over about 0.1 eV, so beside a steep edge they take in its tail.", "The empty d shell of Cs isn't projected on, though those of Ca, Sr and Ba are. So the other atoms' figures take in part of that weight, and can read up to about a fifth higher than they would beside one of those three.", "The rest of the states lies in shells that aren't named, such as most elements' outer s, or in no orbital, as between the atoms. Most metals' empty p shells aren't projected on, so their neighbours' counts and shares take in part of that weight.", "The d shell of Pu is wide enough to take in part of the neighbours' states, so its weight in the filled states and at the Fermi level can be too high.", "These states are calculated without spin–orbit coupling, which would split Cs 5p and Se 4p.", "The remaining notes are on the crystal's structure and ground state.", "A partly filled 5f shell has several states in r²SCAN, and a calculation can end in one that is up to 0.1 eV per atom above the lowest, with another gap and another ranking of the magnetic orders.", "r²SCAN puts the filled 5f levels of plutonium too high and the empty ones too low, which can close a gap.", "r²SCAN+rVV10 can give a metal moments that are too large, or that the real one lacks, and can choose the wrong order."], "caution": "The crystal's structure or ground state is in some doubt; see the notes after the results.", "values": {"filled_shells": {"Cs 5p": {"electrons_per_atom": 6.0, "centre_eV": -8.94, "lower_mark_eV": -9.2, "upper_mark_eV": -8.8}, "Pu 6d": {"electrons_per_atom": 2.1, "centre_eV": null, "lower_mark_eV": null, "upper_mark_eV": -1.9}, "Pu 5f": {"electrons_per_atom": 5.2, "centre_eV": -1.24, "lower_mark_eV": -2.3, "upper_mark_eV": -0.3}, "Se 4p": {"electrons_per_atom": 4.6, "centre_eV": -2.37, "lower_mark_eV": -3.5, "upper_mark_eV": -1.3}}, "states_at_the_fermi_level_per_eV_per_atom": 0.69, "mean_states_per_eV_per_atom_in_ranges_from_the_fermi_level": {"−1.5 to 0 eV": 0.88, "−0.3 to 0 eV": 0.61, "0 to 0.3 eV": 0.3, "0 to 1.5 eV": 0.42}, "shares_at_the_fermi_level_percent": {"Pu 5f": 92, "Se 4p": 5, "Pu 6d": 2, "the rest": 1}, "states_at_the_fermi_level_per_eV_per_atom_of_its_element": {"Pu 6d": 0.046, "Pu 5f": 2.34, "Se 4p": 0.068}}, "structure": {"cell": {"a": 7.396, "b": 12.619, "c": 8.757, "beta": 105.75}, "sites": [["Cs", "4g", 0, 0.1684, 0], ["Pu", "2c", 0, 0, 0.5], ["Pu", "4h", 0, 0.3343, 0.5], ["Se", "4i", 0.2683, 0, 0.3146], ["Se", "8j", 0.2266, 0.1675, 0.682]], "relaxed_in": "r²SCAN+rVV10", "starting_structure": "a calculated one from the Alexandria database"}, "ground_state": {"method": "r²SCAN+rVV10", "program": "our DFT code", "energy_above_hull_meV_per_atom": 14, "magnetic_order": "antiferromagnetic"}, "notes_on_the_results": {"notes": ["Part of Pu 6d lies far down, among the s bands, which pull its lower mark down to −12.5 eV, and can pull its centre too, which comes out at −4.27 eV, so neither is given as a value.", "Within 1.5 eV of the Fermi level the density of states, per eV and atom and averaged over about 0.1 eV, is highest (1.65) at +0.55 eV. It stays above half of that from +0.43 to +0.68 eV. Unaveraged, it is under 0.002, as in a gap or a very light band, from about +0.98 to +1.68 eV.", "The remaining notes are on the crystal's structure and ground state.", "The ground state's moments on plutonium are the spins alone, without the orbital moments that spin–orbit coupling brings. The real moments on plutonium, and their order, may be quite different, or they may vanish.", "In its magnetic order, a distortion strains the crystal by up to 0.6%, which is averaged out in the structure that is given.", "Spin–orbit coupling takes the ground state's density of states at the Fermi level from 0.69 to 0.96 per eV per atom. So large a change may come from a sharp peak, and is then unreliable."]}, "run_times": {"this_property": ["Our DFT code, r²SCAN+rVV10 single point with density of states (22 atoms, 75 k-points, 432-point k-mesh for the density of states, spin-polarised): 6.2 min on 16 vCPUs (AMD EPYC)."]}}